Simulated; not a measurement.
{"formula": "CaGeF6", "space_group": "R-3", "property": "Seebeck coefficient against doping and temperature", "of": {"carriers": "holes"}, "method": {"name": "Boltzmann equation at a constant relaxation time, on r²SCAN's bands with spin–orbit coupling", "program": "The DFT code and BoltzTraP2 26.3.1", "known_error": "In our only tests with gaps over 1 eV in r²SCAN, on three oxides and TiCoSb, whose gaps reach 2.2 eV, it fell short of all 14 measured coefficients, typically by a third."}, "notes": ["BoltzTraP2 interpolated the bands from 91 k-points that symmetry leaves distinct, and misses further points near the edges by about 1 meV.", "Each mass is that of one parabolic band with as many holes and the same conductivity or Seebeck coefficient.", "The values without an axis are for grains of all orientations side by side.", "While one sign of carrier conducts, the coefficient depends on how the relaxation time changes with energy, and not on its length. The second set of values has scattering in proportion to the density of states, which in doped crystals missed measurements by more, nearly always falling short, and sometimes had the wrong sign.", "Doping only moves the Fermi level in the static crystal's bands, which is crude at 10²¹ per cm³. Phonon drag and polarons are left out, and whether the crystal can be so doped or so heated isn't calculated.", "The remaining notes are on the crystal's structure and ground state.", "The gap of a halide in r²SCAN is typically 25 to 35% too narrow, by our tests."], "caution": "Some of these results are doubtful; see the notes after them.", "values": {"net_doping_per_cm3": [1e+18, 1e+19, 1e+20, 1e+21], "seebeck_coefficient_microvolt_per_K": {"300 K": [920, 722, 523, 327], "600 K": [968, 770, 572, 373], "900 K": [976, 778, 580, 381]}, "seebeck_coefficient_with_scattering_by_density_of_states_microvolt_per_K": {"300 K": [920, 722, 524, 332], "600 K": [998, 800, 602, 404], "900 K": [1004, 806, 608, 409]}, "seebeck_coefficient_by_axis_microvolt_per_K": {"a": {"300 K": [927, 729, 531, 334], "600 K": [974, 776, 578, 379], "900 K": [981, 784, 585, 386]}, "c": {"300 K": [911, 712, 514, 317], "600 K": [959, 761, 563, 364], "900 K": [967, 770, 571, 372]}}, "conductivity_over_relaxation_time_1e18_per_ohm_m_s": {"300 K": [0.00058, 0.0058, 0.058, 0.56], "600 K": [0.00045, 0.0045, 0.045, 0.45], "900 K": [0.0004, 0.004, 0.04, 0.39]}, "conductivity_over_relaxation_time_by_axis_1e18_per_ohm_m_s": {"a": {"300 K": [0.00048, 0.0048, 0.048, 0.47], "600 K": [0.0004, 0.004, 0.04, 0.4], "900 K": [0.00036, 0.0036, 0.036, 0.36]}, "c": {"300 K": [0.00078, 0.0078, 0.078, 0.76], "600 K": [0.00056, 0.0056, 0.056, 0.56], "900 K": [0.00047, 0.0047, 0.047, 0.47]}}, "fermi_level_below_the_valence_band_top_eV": {"300 K": [-0.23, -0.17, -0.11, -0.05], "600 K": [-0.5, -0.38, -0.26, -0.14], "900 K": [-0.77, -0.59, -0.42, -0.24]}, "conductivity_mass_in_electron_masses": {"300 K": [48, 48, 48, 50], "600 K": [62, 62, 62, 63], "900 K": [71, 71, 71, 71]}, "seebeck_mass_in_electron_masses": {"300 K": [27, 27, 27, 27], "600 K": [20, 20, 20, 20], "900 K": [14, 14, 14, 14]}, "highest_power_factor_over_relaxation_time_1e10_W_per_m_K2_s": {"300 K": 6.0, "600 K": 6.3, "900 K": 5.7}, "doping_at_that_power_factor_per_cm3": {"300 K": 1e+21, "600 K": 1e+21, "900 K": 1e+21}, "seebeck_coefficient_at_that_power_factor_microvolt_per_K": {"300 K": 327, "600 K": 373, "900 K": 381}, "gap_of_these_bands_eV": 7.48}, "structure": {"cell": {"a": 5.293, "c": 14.172}, "sites": [["Ca", "3a", 0, 0, 0], ["Ge", "3b", 0, 0, 0.5], ["F", "18f", 0.0433, 0.4044, 0.2402]], "relaxed_in": "r²SCAN", "starting_structure": "a calculated one, made by putting other elements into a structure from the Materials Project or the Crystallography Open Database and relaxing it with the learned potential PET-OMat"}, "ground_state": {"method": "r²SCAN", "program": "dft", "energy_above_hull_meV_per_atom": 0, "magnetic_order": "none"}, "notes_on_the_results": {"notes": ["The holes are so heavy that they may hop rather than move in bands, which the calculation assumes.", "The bands have a gap of 7.48 eV, against a gap of 7.48 eV without spin–orbit coupling.", "Within 0.3 eV of their top, the valence bands have maxima at the zone-boundary point k = (0.5, 0, 0.5) (3 valleys), at the zone-boundary point k = (0.5, 0, 0.5) (one valley, 0.04 eV lower) and at the zone-boundary point k = (0.5, 0, 0.5) (3 valleys, 0.07 eV lower). Here k is in the reciprocal axes of the conventional cell. Valleys with a barrier of under 15 meV between them count as one.", "The highest power factor is sought among the dopings of 10¹⁷ to 10²¹ per cm³ that give the coefficient the carriers' own sign, and leave the Fermi level within 0.5 eV of the gap. At 300, 600 and 900 K it is still rising at one of those limits."]}, "run_times": {"this_property": ["r²SCAN+SOC single point with band energies, 2 runs (8 atoms, 98 k-points): 7 s (bands at 60 k-points) and 15 s (bands at 68 k-points) on 16 vCPUs (Intel Xeon).", "r²SCAN+SOC single point with band energies (8 atoms, 98 k-points, bands at 3 k-points): 16 s on 4 vCPUs (Intel Xeon).", "BoltzTraP2, band interpolation and Boltzmann transport (8 atoms, 12 bands, 91 irreducible k-points): 10 s on 4 vCPUs (AMD EPYC).", "BoltzTraP2, band interpolation and search for valleys (8 atoms, 12 bands, 91 irreducible k-points): 3 s on 4 vCPUs (AMD EPYC).", "Together these used 7.8 vCPU-minutes."]}}